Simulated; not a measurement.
{"material": "amorphous Si₅₉C₃₀H₁₁ at 2.535 g/cm³", "family": "covalent amorphous films", "design": {"base": "Si", "second": "H", "second_percent": 11, "third": "C", "third_percent": 30, "fourth": null, "fourth_percent": 0, "packing": 105}, "nominal_atomic_percent": {"C": 30.0, "H": 11.0, "Si": 59.0}, "method": "One cell of this glass, which learned potentials quenched from the melt and DFT then relaxed. One cell's values scatter about the glass's. Springs hindered gas molecules from forming while it was hot, and where there is Si they also hinder any O from bonding to C or H. The density is an input. So fast a quench leaves far more dangling bonds than a real film has, and the composition may really crystallise or unmix. VASP then calculated the cells in r²SCAN+rVV10 at one k-point, without spin. A cell counts as relaxed if no force is over 0.15 eV/Å. A learned potential proposes how the ions follow a strain or a field, and directions in which it slides are pinned. That can leave one cell's modulus a fifth too high. The moduli are Voigt's averages, an upper bound. Neighbours are counted within 0.4 Å of the sum of their covalent radii but not across four-membered rings, and their means are over the atoms other than hydrogen. The mean bond length averages each kind of bond's median, and leaves out bonds to hydrogen. The formation energy is from the elements' crystals and molecules, whose runs had their own cutoff and k-meshes, with no correction. The electrons' responses are plain r²SCAN's. The spectrum is of independent electrons on a finer mesh, with the empty bands raised by HSE06's shift. The index is at 633 nm, from ε∞ in a finite field, with that spectrum's dispersion. A defect's absorption can pull a cell's index below √ε∞.", "check_against_measurements": {"summary": "Against measurements on deposited films, at their measured densities, this method's mean error, and its root-mean-square error in a change, were: Young's modulus 15% high and 31% (9 cases, and 4 with no value); index 31% high and 76% (10 cases, and 7 with no value); dielectric constant κ 4% low and 23% (13 cases, and 1 with no value). Over amorphous materials of all sorts, they were 1% high and 2% for 50 bond lengths, and 1% high and 13% for 53 coordination numbers. The index did no better than predicting no change. No formation energy or thermal conductivity was compared.", "properties": {"Young's modulus": {"bar": "missed, with an error in a change of 31%, against a bar of 22% and 143% for predicting no change", "least_change_taken_as_resolved": "37%"}, "dielectric constant κ": {"bar": "missed, with an error in a change of 23%, against a bar of 15% and 40% for predicting no change", "least_change_taken_as_resolved": "27%"}, "mean bond length": {"bar": "missed, with an error in a change of 2.7% among films, against a bar of 2% and 22% for predicting no change", "least_change_taken_as_resolved": "4%"}, "mean coordination number": {"bar": "missed, with an error in a change of 13% (15% among films), against a bar of 10% and 69% for predicting no change", "least_change_taken_as_resolved": "17%"}}, "failed": {"refractive index": "an error in a change of 76%, against a bar of 3.5% and 18% for predicting no change"}}, "atoms_in_the_cell": {"C": 33, "H": 12, "Si": 65}, "density_g_per_cm3": 2.535, "youngs_modulus_gpa": 171.118, "mean_coordination": 3.98, "mean_bond_length_angstrom": 2.077, "formation_energy_ev_per_atom": 0.207, "pressure_gpa": -1.507, "bulk_modulus_gpa": 100.243, "shear_modulus_gpa": 70.39, "hse06_gap_between_levels_at_gamma_ev": 0.511, "failures": ["It gave no response to a field. Its ε∞ was very uneven or far too large, as a level in the gap can make it, and is left out."], "structure_from_the_learned_potential": {"cubic_cell_side_angstrom": 11.353, "positions_angstrom": {"C": [[8.052, 8.974, 9.516], [11.309, 11.243, 5.879], [7.671, 9.385, 10.959], [1.769, 2.185, 5.072], [2.351, 9.251, 5.859], [11.027, 8.787, 4.118], [1.503, 8.165, 1.61], [8.838, 10.881, 4.058], [4.075, 0.51, 5.365], [1.336, 4.226, 7.613], [7.853, 1.172, 9.497], [8.622, 2.346, 5.478], [4.557, 9.446, 3.975], [11.158, 4.417, 4.857], [10.911, 10.642, 1.483], [10.469, 6.162, 2.465], [1.715, 10.954, 3.447], [8.263, 0.559, 8.158], [6.675, 3.952, 8.001], [10.315, 10.655, 9.652], [5.434, 9.364, 5.278], [9.578, 4.728, 7.329], [9.352, 9.205, 6.801], [4.715, 8.268, 3.027], [10.782, 2.486, 9.527], [9.017, 6.718, 5.053], [7.303, 6.885, 7.509], [6.803, 4.667, 5.441], [6.757, 8.683, 4.922], [10.053, 8.013, 0.021], [8.172, 8.136, 2.546], [10.729, 1.69, 3.332], [0.366, 6.957, 6.642]], "H": [[9.033, 1.139, 7.643], [10.795, 0.599, 6.54], [5.43, 11.314, 7.544], [8.176, 10.293, 11.32], [0.891, 9.61, 10.843], [7.415, 0.574, 7.479], [6.876, 1.643, 9.381], [7.705, 0.413, 10.261], [5.884, 3.193, 8.004], [6.599, 9.596, 11.05], [1.791, 7.057, 4.271], [8.727, 0.848, 1.629]], "Si": [[10.37, 5.739, 5.957], [0.643, 9.585, 2.668], [9.038, 4.768, 2.597], [6.345, 1.071, 2.712], [8.062, 7.945, 6.151], [3.316, 7.373, 2.075], [0.644, 0.68, 0.662], [0.659, 0.851, 4.451], [4.354, 11.14, 8.923], [8.963, 10.217, 8.448], [5.431, 10.085, 2.401], [6.523, 2.187, 0.665], [3.734, 4.378, 0.774], [11.293, 2.813, 1.906], [3.071, 10.401, 4.573], [7.648, 5.69, 4.206], [6.625, 6.382, 10.888], [4.622, 1.749, 4.043], [10.982, 4.047, 8.483], [2.124, 0.404, 8.372], [5.422, 3.859, 4.47], [6.44, 7.484, 3.452], [3.944, 6.297, 6.589], [2.776, 3.112, 8.154], [1.129, 10.175, 6.967], [7.441, 4.413, 9.668], [11.208, 5.106, 10.765], [1.076, 7.976, 5.19], [4.058, 8.585, 6.466], [10.588, 9.795, 11.204], [8.235, 7.945, 0.7], [2.214, 8.915, 0.039], [7.602, 9.641, 3.457], [8.015, 3.68, 6.579], [5.71, 11.173, 5.882], [4.272, 6.509, 0.028], [5.67, 3.875, 2.018], [3.819, 10.652, 0.761], [7.711, 0.925, 4.742], [4.638, 1.093, 10.848], [2.451, 0.648, 2.074], [0.73, 3.003, 10.94], [2.58, 5.117, 2.703], [0.075, 0.712, 9.672], [3.043, 2.791, 10.498], [1.356, 3.868, 5.708], [3.37, 4.913, 4.88], [2.834, 7.391, 9.68], [9.733, 7.506, 3.523], [6.663, 7.846, 8.982], [6.151, 5.491, 7.0], [1.81, 6.115, 7.649], [2.632, 2.673, 3.359], [8.683, 5.937, 8.477], [2.923, 1.539, 6.371], [9.648, 7.77, 9.54], [8.911, 2.592, 10.147], [10.06, 10.037, 5.24], [0.312, 4.911, 3.104], [9.524, 3.745, 0.643], [9.723, 0.308, 2.57], [9.854, 3.054, 4.334], [10.943, 8.429, 7.64], [11.308, 6.949, 0.955], [4.493, 8.803, 8.733]]}}, "structure_relaxed_by_dft": {"cubic_cell_side_angstrom": 11.353, "positions_angstrom": {"C": [[8.046, 8.979, 9.498], [11.298, 11.218, 5.853], [7.661, 9.389, 10.952], [1.788, 2.142, 5.092], [2.35, 9.258, 5.815], [11.034, 8.761, 4.106], [1.49, 8.117, 1.598], [8.825, 10.822, 4.015], [4.136, 0.5, 5.387], [1.32, 4.199, 7.616], [7.84, 1.152, 9.559], [8.636, 2.31, 5.482], [4.592, 9.457, 3.891], [11.162, 4.378, 4.869], [10.901, 10.626, 1.471], [10.497, 6.115, 2.473], [1.732, 10.942, 3.406], [8.312, 0.613, 8.195], [6.622, 3.947, 8.0], [10.304, 10.628, 9.649], [5.444, 9.349, 5.212], [9.563, 4.715, 7.319], [9.327, 9.193, 6.779], [4.633, 8.173, 3.072], [10.714, 2.488, 9.492], [9.039, 6.701, 5.061], [7.291, 6.876, 7.51], [6.817, 4.677, 5.454], [6.757, 8.608, 4.884], [10.049, 7.995, 11.35], [8.21, 8.043, 2.527], [10.716, 1.653, 3.32], [0.38, 6.95, 6.629]], "H": [[9.165, 1.179, 7.796], [10.764, 0.587, 6.492], [5.914, 11.039, 7.34], [8.178, 10.296, 11.313], [0.995, 9.741, 10.863], [7.53, 0.751, 7.457], [6.821, 1.531, 9.451], [7.788, 0.386, 10.33], [5.853, 3.161, 7.995], [6.589, 9.623, 11.023], [1.796, 7.005, 4.25], [8.689, 0.813, 1.603]], "Si": [[10.375, 5.717, 5.95], [0.646, 9.557, 2.66], [9.045, 4.744, 2.613], [6.355, 1.141, 2.705], [8.045, 7.915, 6.128], [3.32, 7.353, 2.071], [0.609, 0.69, 0.642], [0.66, 0.829, 4.441], [4.093, 11.089, 9.399], [8.939, 10.226, 8.423], [5.593, 10.296, 2.448], [6.405, 2.559, 0.852], [3.742, 4.466, 0.762], [11.195, 2.803, 1.893], [3.105, 10.406, 4.53], [7.661, 5.695, 4.211], [6.605, 6.398, 10.879], [4.696, 1.798, 4.083], [10.955, 4.034, 8.446], [2.054, 0.424, 8.409], [5.419, 3.913, 4.494], [6.372, 7.399, 3.413], [3.948, 6.345, 6.593], [2.71, 3.04, 8.191], [1.131, 10.181, 6.938], [7.384, 4.418, 9.665], [11.144, 5.138, 10.726], [1.094, 7.948, 5.157], [4.066, 8.632, 6.429], [10.528, 9.789, 11.213], [8.227, 7.933, 0.682], [2.215, 8.91, 0.036], [7.608, 9.538, 3.424], [8.002, 3.656, 6.57], [5.794, 11.107, 5.851], [4.274, 6.569, 0.003], [5.684, 4.437, 2.094], [3.929, 10.636, 0.747], [7.712, 0.899, 4.701], [4.681, 1.303, 10.99], [2.44, 0.643, 2.007], [0.603, 3.018, 10.915], [2.574, 4.931, 2.736], [0.017, 0.723, 9.651], [2.947, 2.822, 10.553], [1.37, 3.847, 5.704], [3.377, 4.953, 4.918], [2.843, 7.432, 9.643], [9.753, 7.46, 3.519], [6.651, 7.854, 8.968], [6.132, 5.494, 6.998], [1.823, 6.105, 7.651], [2.678, 2.58, 3.36], [8.671, 5.918, 8.475], [2.993, 1.531, 6.386], [9.647, 7.753, 9.51], [8.847, 2.629, 10.141], [10.046, 10.011, 5.211], [0.316, 4.846, 3.112], [9.471, 3.735, 0.64], [9.696, 0.275, 2.559], [9.847, 3.053, 4.321], [10.922, 8.42, 7.613], [11.305, 6.926, 0.96], [4.505, 8.877, 8.701]]}}, "run_times": ["melt and quenches on learned NEPs in LAMMPS, and an anneal on PET-MAD-S 1.6, 6 runs (107 to 110 atoms): 2,957 to 3,975 s each on 4 vCPUs (Intel Xeon).", "r²SCAN+rVV10 relaxation in VASP, 6 runs (107 to 110 atoms): 504 to 1,067 s each on 16 vCPUs (AMD EPYC, Intel Xeon).", "r²SCAN response to a field in VASP, 4 runs (107 to 110 atoms): 986 to 2,064 s each on 16 vCPUs (AMD EPYC, Intel Xeon).", "r²SCAN+rVV10 force constants in VASP, 4 runs (107 to 110 atoms): 543 to 792 s each on 16 vCPUs (AMD EPYC).", "r²SCAN+rVV10 elastic constants in VASP, 6 runs (107 to 110 atoms): 811 to 1,276 s each on 16 vCPUs (AMD EPYC, Intel Xeon).", "HSE06 levels in VASP, 4 runs (107 to 110 atoms): 85 to 126 s each on 16 vCPUs (AMD EPYC, Intel Xeon).", "r²SCAN optical spectrum in VASP, 4 runs (107 to 110 atoms): 450 to 503 s each on 16 vCPUs (AMD EPYC)."]}